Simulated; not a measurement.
{"formula": "BaZnSbF7", "space_group": "P2_1/c", "property": "electric field gradients and quadrupole couplings", "method": {"name": "r²SCAN", "program": "dft", "known_error": "In our tests on 74 crystals, 83 quadrupole couplings of various elements lay typically 10% from the measured ones, and within 25% four times in five, though small ones can be far off."}, "notes": ["The gradients are for atoms at rest. Vzz is the tensor's principal value of largest size. A coupling is the size of eQVzz/h, for the isotope's tabulated quadrupole moment Q (Stone, IAEA, INDC(NDS)-0833, 2021). A site's number counts its element's sites in the structure's order.", "Spin–orbit coupling is left out, which can move the gradients at and beside Sb. In our tests it moved some heavy elements' by next to nothing, and Bi's in Bi₂Se₃ by over half.", "The remaining notes are on the crystal's structure and ground state.", "The gap of a halide in r²SCAN is typically 25 to 35% too narrow, by our tests."], "values": {"sites": {"Ba": {"Vzz_1e21_V_per_m2": -12.2, "asymmetry": 0.32, "isotope": "137Ba", "quadrupole_coupling_size_MHz": 69.5, "highest_NQR_line_MHz": 35.4}, "Zn": {"Vzz_1e21_V_per_m2": -6.6, "asymmetry": 0.27, "isotope": "67Zn", "quadrupole_coupling_size_MHz": 19.5, "highest_NQR_line_MHz": 5.76}, "Sb": {"Vzz_1e21_V_per_m2": -22.6, "asymmetry": 0.24, "Vzz_axis": "at 33° to its shortest bond (to F)", "isotope": "121Sb", "quadrupole_coupling_size_MHz": 296, "highest_NQR_line_MHz": 87.9}, "F1": {"Vzz_1e21_V_per_m2": 4.3, "asymmetry": 0.64}, "F2": {"Vzz_1e21_V_per_m2": -5.36, "asymmetry": 0.59}, "F3": {"Vzz_1e21_V_per_m2": 7.33, "asymmetry": 0.25}, "F4": {"Vzz_1e21_V_per_m2": 4.57, "asymmetry": 0.19}, "F5": {"Vzz_1e21_V_per_m2": 9.39, "asymmetry": 0.4}, "F6": {"Vzz_1e21_V_per_m2": 11.3, "asymmetry": 0.16}, "F7": {"Vzz_1e21_V_per_m2": 8.78, "asymmetry": 0.36}}}, "structure": {"cell": {"a": 5.326, "b": 11.176, "c": 9.879, "beta": 94.02}, "sites": [["Ba", "4e", 0.2411, 0.1583, 0.0359], ["Zn", "4e", 0.2, 0.6497, 0.7851], ["Sb", "4e", 0.2789, 0.5773, 0.1411], ["F", "4e", 0.0024, 0.6968, 0.2215], ["F", "4e", 0.1379, 0.1218, 0.6345], ["F", "4e", 0.1425, 0.5668, 0.6156], ["F", "4e", 0.3146, 0.7279, 0.9545], ["F", "4e", 0.3568, 0.0077, 0.3647], ["F", "4e", 0.3445, 0.5307, 0.3369], ["F", "4e", 0.4834, 0.7265, 0.2096]], "relaxed_in": "r²SCAN", "starting_structure": "a calculated one from the Alexandria database"}, "ground_state": {"method": "r²SCAN", "program": "dft", "energy_above_hull_meV_per_atom": 54, "magnetic_order": "none"}, "notes_on_the_results": {"notes": ["By Löwdin's projections, Sb's p orbital along the axis of Vzz holds 0.59 electrons, and the two across it 0.43 each on average. These counts move charge from anions to cations, so they compare only between sites with like neighbours, and to about 0.03 electron. In our tests an imbalance of under 0.2 electron followed the gradient poorly."]}, "run_times": {"this_property": ["r²SCAN single point with electric field gradients (40 atoms, 72 k-points): 19 s on 16 vCPUs (AMD EPYC).", "r²SCAN single point (40 atoms, 72 k-points): 25 s on 16 vCPUs (AMD EPYC).", "Together these used 12 vCPU-minutes."]}}